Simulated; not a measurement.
{"formula": "C12H22O2", "space_group": "P2_1", "property": "spin–orbit splittings at the band edges", "method": {"name": "r²SCAN with spin–orbit coupling", "program": "dft", "known_error": "In our tests on 11 semiconductors with no atom heavier than tellurium, r²SCAN's split-off energies were typically 5% under the measured ones (in Carrier and Wei, arXiv:cond-mat/0403409), while its gaps are usually too narrow, and its spin splittings have had only one test against measurement (Sakano et al., arXiv:1205.3005)."}, "notes": ["The bands, and so the gap, were made self-consistent with spin–orbit coupling, with no atom moved.", "Coordinates of k are in the reciprocal axes of the conventional cell.", "The remaining notes are on the crystal's structure and ground state.", "In a crystal of molecules, the gap in r²SCAN+rVV10 was typically 35 to 45% narrower than by G₀W₀ in our tests."], "structure": {"cell": {"a": 6.997, "b": 5.944, "c": 13.518, "beta": 92.75}, "sites": [["C", "2a", 0.006, 0, 0.289], ["C", "2a", 0.105, 0.7825, 0.8286], ["C", "2a", 0.08, 0.1607, 0.2092], ["C", "2a", 0.1714, 0.7102, 0.5133], ["C", "2a", 0.1713, 0.0406, 0.1226], ["C", "2a", 0.2038, 0.5717, 0.6928], ["C", "2a", 0.2201, 0.8094, 0.7372], ["C", "2a", 0.2229, 0.3286, 0.2561], ["C", "2a", 0.2567, 0.5463, 0.587], ["C", "2a", 0.3555, 0.9157, 0.1524], ["C", "2a", 0.3726, 0.3807, 0.5602], ["C", "2a", 0.4285, 0.7649, 0.0713], ["H", "2a", 0.0081, 0.8234, 0.2665], ["H", "2a", 0.0127, 0.7595, 0.1075], ["H", "2a", 0.054, 0.9443, 0.9494], ["H", "2a", 0.0158, 0.7231, 0.5175], ["H", "2a", 0.0961, 0.013, 0.357], ["H", "2a", 0.1547, 0.936, 0.6874], ["H", "2a", 0.183, 0.6673, 0.8795], ["H", "2a", 0.153, 0.4402, 0.3074], ["H", "2a", 0.2028, 0.6625, 0.4379], ["H", "2a", 0.2051, 0.1698, 0.0679], ["H", "2a", 0.2286, 0.8797, 0.5265], ["H", "2a", 0.2978, 0.4611, 0.7378], ["H", "2a", 0.2868, 0.433, 0.2], ["H", "2a", 0.3346, 0.8168, 0.2195], ["H", "2a", 0.337, 0.2406, 0.2983], ["H", "2a", 0.3677, 0.8607, 0.7548], ["H", "2a", 0.3296, 0.6263, 0.0544], ["H", "2a", 0.408, 0.3557, 0.4837], ["H", "2a", 0.4351, 0.2639, 0.6144], ["H", "2a", 0.4637, 1.0423, 0.1725], ["H", "2a", 0.4321, 0.1936, 0.9062], ["H", "2a", 0.4442, 0.859, 0.0027], ["O", "2a", 0.0352, 0.8986, 0.071], ["O", "2a", 0.073, 0.986, 0.8799]], "relaxed_in": "r²SCAN+rVV10", "starting_structure": "a measured one from the Crystallography Open Database"}, "values": {"r²SCAN_gap_without_the_coupling_eV": 5.06, "r²SCAN_gap_with_the_coupling_eV": 5.06, "valence_top_at": "near k = (0, 0.17, 0.5)", "conduction_bottom_at": "near k = (0.5, 0.46, −0.5)", "valence_spin_splitting_meV": 0, "conduction_spin_splitting_meV": 0}, "ground_state": {"method": "r²SCAN+rVV10", "program": "dft", "energy_above_hull_meV_per_atom": 105, "magnetic_order": "none"}, "notes_on_the_results": {"notes": ["Without the coupling, neither edge is a threefold level that lies clear of the other bands, so no split-off energy is given.", "Spins at the valence edge: the band's two branches lie within 1 meV of each other. The edge lies 0.176 Å⁻¹ from the zone-boundary point k = (0, 0, 0.5), where time reversal makes them meet, and 2.0 meV higher than the band there. That is more than the splitting, so the edge has been moved by something else, and no linear coefficient describes it.", "Spins at the conduction edge: the band's two branches lie within 1 meV of each other. The edge lies 0.044 Å⁻¹ from the zone-boundary point k = (0.5, 0.5, −0.5), where time reversal makes them meet, and 7.5 meV lower than the band there. That is more than the splitting, so the edge has been moved by something else, and no linear coefficient describes it.", "The remaining notes are on the crystal's structure and ground state.", "Its volume ends 6% smaller than in the measured structure from which it began. The calculation leaves out thermal and zero-point expansion."]}, "run_times": {"this_property": ["r²SCAN single point, 2 runs (72 atoms): 12 s (18 k-points) and 25 s (64 k-points) on 16 vCPUs (AMD EPYC).", "r²SCAN single point with band energies, 3 runs (72 atoms, 18 k-points): from 20 s (bands at 24 k-points) to 28 s (bands at 40 k-points) on 16 vCPUs (AMD EPYC), summing to 76 s.", "r²SCAN+SOC single point with band energies (72 atoms, 18 k-points, with a search for the band edges over many further k-points): 2.4 min on 16 vCPUs (AMD EPYC).", "Together these used 69 vCPU-minutes."]}}